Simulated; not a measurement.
{"formula": "HfMnSi", "space_group": "P-62m", "property": "electric field gradients and quadrupole couplings", "method": {"name": "r²SCAN", "program": "dft", "known_error": "In our tests on 74 crystals, none a known magnet or with a U, 83 quadrupole couplings lay typically 10% from the measured ones, but small ones can be far off, and in four salts with nearly degenerate d orbitals Fe's Mössbauer splittings were mostly 1.6 to 3 times too large."}, "notes": ["The gradients are for atoms at rest. Vzz is the tensor's principal value of largest size. A coupling is the size of eQVzz/h, for the isotope's tabulated quadrupole moment Q (Stone, IAEA, INDC(NDS)-0833, 2021). A site's number counts its element's sites in the structure's order.", "Spin–orbit coupling is left out, which can move the gradients at and beside Hf. In our tests it moved some heavy elements' by next to nothing, and Bi's in Bi₂Se₃ by over half.", "The gradients are those of the magnetic state, whose order, uneven filling of the orbitals or slight distortion can give a site a gradient or an asymmetry that the structure's symmetry forbids. Where it makes a site's atoms differ, the largest is given. An NQR line leaves out the hyperfine field of that order, which would split it.", "The remaining notes are on the crystal's structure and ground state.", "r²SCAN can give a metal moments that are too large, or that the real one lacks, and can choose the wrong order.", "r²SCAN's large moments on Mn made several metals' volumes over 5% too large in our tests."], "caution": "Some of these results are doubtful; see the notes after them.", "values": {"sites": {"Hf": {"Vzz_1e21_V_per_m2": -3.78, "asymmetry": 0.68, "isotope": "177Hf", "quadrupole_coupling_size_MHz": 308, "highest_NQR_line_MHz": 62.8}, "Mn": {"Vzz_1e21_V_per_m2": 1.51, "asymmetry": 0.01, "Vzz_axis": "along c", "isotope": "55Mn", "quadrupole_coupling_size_MHz": 12.1, "highest_NQR_line_MHz": 3.62}, "Si1": {"Vzz_1e21_V_per_m2": -1.23, "asymmetry": 0.0}, "Si2": {"Vzz_1e21_V_per_m2": -1.09, "asymmetry": 0.0}}}, "structure": {"cell": {"a": 6.609, "c": 3.738}, "sites": [["Hf", "3f", 0.414, 0, 0], ["Mn", "3g", 0.7566, 0, 0.5], ["Si", "1a", 0, 0, 0], ["Si", "2d", "1/3", "2/3", 0.5]], "relaxed_in": "r²SCAN", "starting_structure": "a calculated one from the Open Quantum Materials Database"}, "ground_state": {"method": "r²SCAN", "program": "dft", "energy_above_hull_meV_per_atom": 5, "magnetic_order": "ferromagnetic"}, "notes_on_the_results": {"notes": ["By Löwdin's projections, Mn's d orbitals hold 5.71 electrons, and dxy + dx²−y² − (dxz + dyz)/2 − dz² is +0.02, with z along the axis of Vzz. These counts move charge from anions to cations, so they compare only between sites with like neighbours, and to about 0.03 electron. A positive imbalance makes Vzz more positive, but uneven p orbitals, which aren't counted, often outweigh it.", "At Hf, Si1 and Si2, a coarser mesh of k-points may change the gradient by up to a quarter, or by 0.04 × 10²¹ V/m² where it is small.", "The remaining notes are on the crystal's structure and ground state.", "The crystal lies 5 meV per atom above another structure of this formula, one from the Materials Project in space group Pnma."]}, "run_times": {"this_property": ["r²SCAN single point with electric field gradients, 2 runs (9 atoms, spin-polarised): 34 s (1,700 k-points) and 1.9 min (3,234 k-points) on 16 vCPUs.", "r²SCAN single point (9 atoms, 832 k-points, spin-polarised): 85 s on 4 vCPUs (AMD EPYC).", "Together these used 44 vCPU-minutes."]}}